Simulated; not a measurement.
{"title": "On amorphous AlF₃, one Al atom takes 3 Me₂amd in exchange for the surface's halide", "sort": "ligand exchange", "process": "A model of a step in thermal atomic layer etching. Materials and reagents are varied systematically, so this pair needn't be a known or workable etch.", "surface": "amorphous AlF₃. The reacting atom is one of the top Al atoms, chosen for its low coordination. It starts with 5 F as neighbours, of which 1 F is terminal.", "notation": "Each energy is that of its equation's right side less the left, so it's negative where energy is released. What isn't in square brackets is a gas. Me₂amd is N,N'-dimethylacetamidinate.", "series": [{"series": "On fluorides and fluorinated surfaces, a metal atom takes 3 Me₂amd in exchange for the surface's halide", "what_changes": "the surface", "here": "amorphous AlF₃"}, {"series": "On surfaces of AlF₃, a metal atom takes 3 Me₂amd in exchange for the surface's halide", "what_changes": "the face or the site", "here": "amorphous AlF₃"}, {"series": "On amorphous AlF₃, one Al atom takes 3 of an anionic ligand in exchange for the surface's halide", "what_changes": "the ligand", "here": "Me₂amd"}, {"series": "On amorphous AlF₃, one Al atom takes one Me₂amd after another", "what_changes": "their number", "here": 3}, {"series": "On fluorides and fluorinated surfaces, a metal atom takes as many Me₂amd as its valence", "what_changes": "the surface", "here": "amorphous AlF₃"}], "method": {"slab": "The slab is the lowest of 16 melts that were quenched within about 25 ps by the learned potential PET-MAD with D3(BJ). Both its sides were relaxed in r²SCAN+rVV10 before its lowest atoms were held. For this record DFT relaxed all but the 46 held atoms of the slab's 104 (Al₂₆F₇₈), in a periodic cell of 11.80 by 11.80 Å at 90° (1.39 nm²) that is 30 Å high.", "dft": "Plane-wave PAW DFT in our DFT code, with a cutoff of 570 eV (around which the plane waves fade out), the Γ point alone, Gaussian smearing of 0.02 eV and a dipole correction. Each gas is one molecule in a box, at the same cutoff. Structures were converged on r²SCAN+rVV10's own forces, to 0.03 eV/Å unless a doubt says otherwise, by our optimiser, in which a learned potential only chooses the next point. Each energy is then a single point with a search for lower electronic states, magnetic ones included. The values in HSE06-D3(BJ), rev-vdW-DF2, RPBE and ωB97M-V are such single points on r²SCAN+rVV10's structures, and not those methods' own minima or saddles. RPBE has no dispersion term, so can put a state that dispersion binds, as it does a large adsorbed molecule, far too high. VASP 6.6.1 repeated r²SCAN+rVV10's single points, with its own PAW datasets and a cutoff of 600 eV.", "search": "Each changed surface was searched with the potential PET-MAD-S 1.6, learned from r²SCAN without spin, with D3(BJ) added, in 432 to 624 relaxations from random starts, short hot dynamics, ligands placed anew and hops of anions. Only forms in which every ligand is whole and bonded to the reacting atom, and no other metal atom has moved by over 1.6 Å, were counted. Those counts include a deeper search, from new starts and with more moves of anions, for the surface with 2 Me₂amd on its Al atom and 2 F fewer, the surface with 3 Me₂amd on its Al atom and 3 F fewer and the surface without its Al atom and 3 F. The vacancy was also searched without the limit on moves, which gained 0.1 eV at most. Molecules' shapes and spins were searched with the learned potential OrbMol-v2. DFT relaxed the lowest one or few of each, and its own lowest is given. A lower form may exist."}, "known_errors": ["This sort missed our check against the temperatures at which chlorosilanes and TiCl₄ begin to etch fluoride powders, which tests only an order. Over 17 cases, the energy of an atom's whole removal from one flat face in r²SCAN+rVV10 put 28 of 38 like pairs (74%) in the measured order, where the mark was 75% and chance gives 50%. Those cases rest on seven slabs, and no other ligand or sort of surface was tested.", "A search with twice the effort and another seed led DFT to a form of one of the changed surfaces over 0.1 eV lower in 11 of 46 repeated cases (by up to 1.33 eV). Those repeats were made without any deeper search. On halides, slabs with 1.5 to 2.1 times the atoms changed 12 cases' energies by 0.076 eV on average (2.1% of their mean size), and by at most 0.22. VASP, on the same structures and where it found the same total moments, changed 26 cases' energies by 0.035 eV on average (1.3% of their mean size), and by at most 0.18. A finer k-mesh changed 24 cases' energies by 0.007 eV on average (0.2% of their mean size), and by at most 0.08.", "With two or more ligands on the atom, one search alone can miss a far lower form. ", "Molecules and crystals passed our check of the changes between like cases, against measured or tabulated enthalpies, which include the vibrations that these energies lack. r²SCAN+rVV10's mean errors, with their shares of the enthalpies' mean size, were 0.17 eV (5%) for 19 sublimations of halides, 0.10 eV (9%) for 13 gaseous dimers and adducts, 0.31 eV (33%) for 9 gas reactions that each exchange two to four F for Cl (half of it from InF₃ alone) and 0.33 eV (35%) for 4 reactions that form gaseous acetylacetonates. In the first two groups its values mostly lie above the enthalpies. On r²SCAN+rVV10's structures the four shares were 4, 8, 50 and 52% in HSE06-D3(BJ); 11, 10, 39 and 46% in rev-vdW-DF2; 43, 42, 41 and 53% in RPBE; 4, 5, 35 and 24% in ωB97M-V.", "Energies are electronic ones, extrapolated to no smearing, with no zero-point, thermal or entropy terms and no spin–orbit coupling. They hold for this slab and coverage, and the slab's size wasn't varied for this case.", "These are differences between minima. No barrier was calculated, nor any decomposition of the ligands, and each gas is the one written molecule, though some would condense or form larger ones."], "doubts": ["An amorphous surface has many unlike sites, and this is one site of one small model."], "values": [{"quantity": "energy to take up the last ligand from its acid", "definition": "[the surface with 2 Me₂amd on its Al atom and 2 F fewer] + H(Me₂amd) → [the surface with 3 Me₂amd on its Al atom and 3 F fewer] + HF", "eV": {"r²SCAN+rVV10": 1.5, "HSE06-D3(BJ)": 1.31, "rev-vdW-DF2": 1.3, "RPBE": 1.81, "ωB97M-V": 1.34, "r²SCAN+rVV10 in VASP": 1.51}, "agreement": "The 4 methods with dispersion agree on the sign, and span 0.20 eV, or 13% of r²SCAN+rVV10's value. RPBE, without dispersion, has the same sign as r²SCAN+rVV10."}, {"quantity": "energy for the atom to leave with its ligands", "definition": "[the surface with 3 Me₂amd on its Al atom and 3 F fewer] → [the surface without its Al atom and 3 F] + Al(Me₂amd)₃", "eV": {"r²SCAN+rVV10": 3.79, "HSE06-D3(BJ)": 3.57, "rev-vdW-DF2": 3.29, "RPBE": 0.54, "ωB97M-V": 3.97, "r²SCAN+rVV10 in VASP": 3.85}, "agreement": "The 4 methods with dispersion agree on the sign, and span 0.68 eV, or 18% of r²SCAN+rVV10's value. RPBE, without dispersion, has the same sign as r²SCAN+rVV10."}, {"quantity": "energy for the atom to leave as its plain halide", "definition": "[the starting surface] → [the surface without its Al atom and 3 F] + AlF₃", "eV": {"r²SCAN+rVV10": 4.39, "HSE06-D3(BJ)": 3.93, "rev-vdW-DF2": 3.69, "RPBE": 2.43, "ωB97M-V": 4.2, "r²SCAN+rVV10 in VASP": 4.44}, "agreement": "The 4 methods with dispersion agree on the sign, and span 0.70 eV, or 16% of r²SCAN+rVV10's value. RPBE, without dispersion, has the same sign as r²SCAN+rVV10."}, {"quantity": "energy of the whole removal from this site", "definition": "[the starting surface] + 3 H(Me₂amd) → [the surface without its Al atom and 3 F] + Al(Me₂amd)₃ + 3 HF", "eV": {"r²SCAN+rVV10": 5.33, "HSE06-D3(BJ)": 4.66, "rev-vdW-DF2": 4.61, "RPBE": 3.98, "ωB97M-V": 5.14, "r²SCAN+rVV10 in VASP": 5.33}, "agreement": "The 4 methods with dispersion agree on the sign, and span 0.72 eV, or 14% of r²SCAN+rVV10's value. RPBE, without dispersion, has the same sign as r²SCAN+rVV10."}], "notes": ["With 2 Me₂amd, 1 of the surface's own F has gone to a new site, and that state's energy includes this, on which the methods can differ much.", "In the search for the surface with 3 Me₂amd on its Al atom and 3 F fewer, the learned potential met a form 1.18 eV below its own lowest, in which a ligand was no longer bonded to the reacting atom, and which DFT didn't calculate. That form was passed over, so the state may be metastable.", "With 3 Me₂amd, the Al atom has moved 3.0 Å from its site, and is already partly removed."], "states": {"about": "All of these are r²SCAN+rVV10's, unless a key names another method. An atom's number is its place in the cell, and a bonded neighbour is any atom within about 1.3 times the sum of the covalent radii. A slab's gap and edges are those of the whole thin slab at its k-points, surface states and underside included, so they aren't the material's own. Where a molecule has no bound empty level, its LUMO is a state of its box. The dipole is the whole cell's, and is positive where its positive end is on top. Numbers differ from state to state. Positions are those of the reacting atom, its ligands and their bonded neighbours, or of the atoms around a vacancy, with the vacuum along +z.", "each": [{"state": "the starting surface", "formula": "Al₂₆F₇₈", "bonded_neighbours_Å": {"Al17": "F99 1.64, F79 1.80, F37 1.80, F102 1.83, F95 1.86"}, "bonds_that_tie_it_to_the_surface_Å": {"Al17": [1.8, 1.8, 1.83, 1.86]}, "bader_charges_e": {"Al17": 2.64}, "gap_eV": {"r²SCAN+rVV10": 6.56, "HSE06-D3(BJ)": 7.94}, "band_edges_from_the_vacuum_eV": {"r²SCAN+rVV10": {"highest_filled": -9.36, "lowest_empty": -2.8}, "HSE06-D3(BJ)": {"highest_filled": -10.57, "lowest_empty": -2.63}}, "dipole_e_Å": 0.62, "positions_Å": "Al17 8.90 16.93 15.01; F37 7.12 16.92 14.73; F79 10.69 17.07 14.83; F95 8.91 18.77 14.82; F99 8.87 16.38 16.55; F102 8.98 15.66 13.69"}, {"state": "the surface with 2 Me₂amd on its Al atom and 2 F fewer", "formula": "Al₂₆C₈H₁₈N₄F₇₆", "other_starts_relaxed_by_dft_lie_higher_by_eV": [0.36, 0.36, 0.41, 0.65], "bonded_neighbours_Å": {"Al17": "F79 1.77, F100 1.79, N103 1.88, N107 1.97, N122 2.01, C105 2.34"}, "bonds_that_tie_it_to_the_surface_Å": {"Al17": [1.77, 1.79]}, "ligands'_bonds_to_metal_atoms_Å": ["Me₂amd: N103–Al17 1.88, C105–Al17 2.34, N107–Al17 1.97", "Me₂amd: N118–Al14 2.01, N122–Al10 2.14, N122–Al17 2.01"], "rise_from_its_starting_place_Å": 0.22, "bader_charges_e": {"Al17": 2.57, "N103": -1.48, "N107": -1.44, "N118": -1.4, "N122": -1.46, "sum over the ligands": -1.54}, "gap_eV": {"r²SCAN+rVV10": 3.58, "HSE06-D3(BJ)": 4.61}, "dipole_e_Å": 2.28}, {"state": "the surface with 3 Me₂amd on its Al atom and 3 F fewer", "formula": "Al₂₆C₁₂H₂₇N₆F₇₅", "other_starts_relaxed_by_dft_lie_higher_by_eV": [0.34, 0.52, 0.52, 0.88], "bonded_neighbours_Å": {"Al17": "F75 1.81, N102 1.90, N117 1.91, N136 1.99, N106 2.01, C104 2.38"}, "bonds_that_tie_it_to_the_surface_Å": {"Al17": [1.81]}, "ligands'_bonds_to_metal_atoms_Å": ["Me₂amd: N102–Al17 1.90, C104–Al17 2.38, N106–Al17 2.01", "Me₂amd: N117–Al17 1.91, N121–Al4 1.97", "Me₂amd: N132–Al22 1.93, N136–Al17 1.99, N136–Al22 2.18"], "rise_from_its_starting_place_Å": 1.48, "bader_charges_e": {"Al17": 2.55, "N102": -1.48, "N106": -1.43, "N117": -1.47, "N121": -1.4, "N132": -1.46, "N136": -1.46, "sum over the ligands": -2.32}, "gap_eV": {"r²SCAN+rVV10": 3.25, "HSE06-D3(BJ)": 4.3}, "band_edges_from_the_vacuum_eV": {"r²SCAN+rVV10": {"highest_filled": -4.89, "lowest_empty": -1.64}, "HSE06-D3(BJ)": {"highest_filled": -5.47, "lowest_empty": -1.17}}, "dipole_e_Å": 2.34, "positions_Å": "Al4 5.51 20.94 14.03; Al17 8.10 19.45 16.49; Al22 6.22 17.65 13.86; F75 9.03 19.48 14.95; N102 9.69 19.15 17.50; C103 11.13 19.09 17.38; C104 9.05 19.27 18.66; C105 9.74 19.32 19.98; N106 7.74 19.37 18.47; C107 6.81 19.67 19.53; H108 11.62 19.82 18.03; H109 11.41 19.33 16.35; H110 11.52 18.09 17.60; H111 10.54 18.58 20.02; H112 9.05 19.16 20.81; H113 10.21 20.30 20.12; H114 6.79 18.89 20.30; H115 7.03 20.62 20.03; H116 5.81 19.73 19.11; N117 7.85 21.35 16.40; C118 8.98 22.25 16.62; C119 6.61 21.75 16.47; C120 6.27 23.08 17.07; N121 5.67 20.90 15.99; C122 4.35 21.03 16.66; H123 9.05 22.58 17.66; H124 8.91 23.14 15.98; H125 9.90 21.73 16.36; H126 5.24 23.37 16.88; H127 6.45 23.07 18.15; H128 6.93 23.85 16.66; H129 3.76 21.87 16.31; H130 4.48 21.10 17.74; H131 3.76 20.14 16.45; N132 7.30 16.23 14.58; C133 7.85 15.00 14.09; C134 7.56 16.73 15.73; C135 8.43 16.12 16.76; N136 6.90 17.98 15.89; C137 5.82 17.77 16.92; H138 8.86 14.83 14.47; H139 7.23 14.14 14.38; H140 7.80 15.04 13.00; H141 8.27 15.04 16.83; H142 9.47 16.30 16.47; H143 8.26 16.57 17.74; H144 6.24 17.50 17.89; H145 5.11 17.01 16.59; H146 5.29 18.71 17.03"}, {"state": "H(Me₂amd)", "formula": "C₄H₁₀N₂", "other_starts_relaxed_by_dft_lie_higher_by_eV": [0.05], "bonded_neighbours_Å": {"H1": "N2 1.00"}, "bader_charges_e": {"H1": 0.39, "N6": -1.24}}, {"state": "HF", "formula": "HF", "bonded_neighbours_Å": {"H1": "F2 0.92"}, "bader_charges_e": {"H1": 0.72, "F2": -0.72}}, {"state": "the surface without its Al atom and 3 F", "formula": "Al₂₅F₇₅", "other_starts_relaxed_by_dft_lie_higher_by_eV": [0.28, 0.29, 0.43, 0.45, 0.72], "bonded_neighbours_Å": {"F36": "Al21 1.72, Al14 1.96", "F92": "Al14 1.66", "Al10": "F100 1.73, F44 1.73, F66 1.75, F70 1.76, F59 1.83", "Al14": "F92 1.66, F35 1.85, F45 1.86, F66 1.86, F89 1.87, F36 1.96", "Al21": "F26 1.71, F36 1.72, F37 1.75, F42 1.80, F75 1.82", "Al23": "F76 1.71, F97 1.73, F59 1.74, F96 1.76, F34 1.80", "F96": "Al23 1.76, Al16 1.88", "Al16": "F30 1.63, F87 1.76, F88 1.80, F81 1.87, F96 1.88"}, "gap_eV": {"r²SCAN+rVV10": 6.15, "HSE06-D3(BJ)": 7.52}, "dipole_e_Å": 0.1, "positions_Å": "Al10 11.56 5.80 13.32; Al14 8.76 7.96 13.40; Al16 12.35 1.02 14.53; Al21 5.82 6.28 13.56; Al23 10.15 2.70 12.50; F36 7.53 6.43 13.46; F92 8.89 7.92 15.05; F96 10.89 2.07 13.97"}, {"state": "Al(Me₂amd)₃", "formula": "AlC₁₂H₂₇N₆", "bonded_neighbours_Å": {"Al1": "N32 1.99, N6 1.99, N17 1.99, N2 1.99, N36 1.99, N21 1.99, C4 2.42, C34 2.42, C19 2.42"}, "bader_charges_e": {"Al1": 2.55, "N2": -1.42, "N6": -1.42, "N17": -1.42, "N21": -1.42, "N32": -1.42, "N36": -1.42}, "homo_lumo_gap_eV": {"r²SCAN+rVV10": 4.02, "HSE06-D3(BJ)": 4.25}, "positions_Å": "Al1 10.33 9.35 9.61; N2 10.95 10.86 10.74; C3 11.96 11.88 10.86; C4 10.08 10.56 11.69; C5 9.90 11.29 12.98; N6 9.37 9.49 11.34; C7 8.26 9.01 12.12; H8 12.56 11.87 9.96; H9 12.64 11.71 11.71; H10 11.54 12.89 10.97; H11 8.88 11.66 13.06; H12 10.06 10.61 13.82; H13 10.59 12.13 13.07; H14 7.45 9.74 12.21; H15 8.55 8.72 13.14; H16 7.85 8.13 11.63; N17 11.86 9.25 8.34; C18 12.35 9.67 7.06; C19 12.45 8.31 9.07; C20 13.76 7.68 8.71; N21 11.71 8.02 10.13; C22 12.15 7.15 11.19; H23 13.37 10.07 7.10; H24 12.34 8.86 6.32; H25 11.70 10.46 6.68; H26 13.68 7.20 7.73; H27 14.07 6.95 9.44; H28 14.53 8.45 8.62; H29 11.36 7.12 11.95; H30 12.32 6.12 10.86; H31 13.06 7.49 11.68; N32 9.02 10.31 8.46; C33 8.49 11.59 8.10; C34 8.47 9.17 8.08; C35 7.32 9.08 7.13; N36 9.08 8.14 8.65; C37 8.80 6.76 8.33; H38 8.47 11.76 7.02; H39 7.47 11.75 8.47; H40 9.12 12.37 8.54; H41 6.46 9.64 7.52; H42 7.01 8.06 6.94; H43 7.58 9.55 6.17; H44 9.49 6.14 8.90; H45 7.78 6.46 8.60; H46 8.95 6.52 7.27"}, {"state": "AlF₃", "formula": "AlF₃", "bonded_neighbours_Å": {"Al1": "F4 1.63, F3 1.63, F2 1.63"}, "bader_charges_e": {"Al1": 2.6, "F4": -0.87}}]}, "run_times": ["r²SCAN+rVV10 relaxation in our DFT code, with the learned potential PET-MAD choosing the steps, 22 runs (100 to 146 atoms): 39 to 281 s each on 16 vCPUs (AMD EPYC, Intel Xeon).", "r²SCAN+rVV10 single point in our DFT code, with a search for lower electronic states, 22 runs (100 to 146 atoms): 46 to 231 s each on 16 vCPUs (AMD EPYC, Intel Xeon).", "search for low forms with the learned potential PET-MAD and D3(BJ), 7 runs (100 to 146 atoms): 1,633 to 4,927 s each on 16 vCPUs (AMD EPYC, Intel Xeon).", "search for low forms with the learned potential PET-MAD and D3(BJ), 4 runs (100 to 104 atoms): 1,318 to 2,254 s each on 32 vCPUs (AMD EPYC).", "rev-vdW-DF2 single point in our DFT code, with a search for lower electronic states, 5 runs (100 to 146 atoms): 31 to 178 s each on 16 vCPUs (AMD EPYC, Intel Xeon).", "RPBE single point in our DFT code, with a search for lower electronic states, 5 runs (100 to 146 atoms): 21 to 107 s each on 16 vCPUs (AMD EPYC, Intel Xeon).", "HSE06-D3(BJ) single point in our DFT code, with a search for lower electronic states, 2 runs (100 to 104 atoms): 11 s each on one H200.", "ωB97M-V single point in our DFT code, with a search for lower electronic states, 2 runs (100 to 104 atoms): 31 to 33 s each on one H200.", "HSE06-D3(BJ) single point in our DFT code, with a search for lower electronic states, 3 runs (100 to 146 atoms): 16 to 17 s each on one H100.", "ωB97M-V single point in our DFT code, with a search for lower electronic states, 3 runs (100 to 146 atoms): 31 to 36 s each on one H100.", "search for a molecule's low forms with the learned potential OrbMol-v2, 4 runs (2 to 46 atoms): 16 to 192 s each on 8 vCPUs (AMD EPYC, Intel Xeon).", "r²SCAN+rVV10 relaxation of a molecule in our DFT code, with the learned potential OrbMol-v2 choosing the steps, 5 runs (2 to 46 atoms): 12 to 126 s each on 16 vCPUs (AMD EPYC).", "r²SCAN+rVV10 single point of a molecule in our DFT code, with a search for lower electronic states, 4 runs (2 to 16 atoms): 29 to 47 s each on 8 vCPUs (AMD EPYC).", "rev-vdW-DF2 single point of a molecule in our DFT code, with a search for lower electronic states, 3 runs (2 to 16 atoms): 18 to 47 s each on 8 vCPUs (AMD EPYC).", "RPBE single point of a molecule in our DFT code, with a search for lower electronic states, 3 runs (2 to 16 atoms): 9 to 29 s each on 8 vCPUs (AMD EPYC).", "HSE06-D3(BJ) single point of a molecule in our DFT code, with a search for lower electronic states, 2 runs (16 to 46 atoms): 27 to 147 s each on 16 vCPUs (AMD EPYC).", "ωB97M-V single point of a molecule in our DFT code, with a search for lower electronic states (16 atoms): 129 s on 16 vCPUs (AMD EPYC).", "HSE06-D3(BJ) single point of a molecule in our DFT code, with a search for lower electronic states, 2 runs (2 to 4 atoms): 19 to 20 s each on 8 vCPUs (AMD EPYC).", "ωB97M-V single point of a molecule in our DFT code, with a search for lower electronic states, 2 runs (2 to 4 atoms): 63 to 66 s each on 8 vCPUs (AMD EPYC).", "r²SCAN+rVV10 single point of a molecule in our DFT code, with a search for lower electronic states (46 atoms): 91 s on 16 vCPUs (AMD EPYC).", "rev-vdW-DF2 single point of a molecule in our DFT code, with a search for lower electronic states (46 atoms): 65 s on 16 vCPUs (Intel Xeon).", "RPBE single point of a molecule in our DFT code, with a search for lower electronic states (46 atoms): 68 s on 16 vCPUs (Intel Xeon).", "a run of our DFT code that needed more memory (46 atoms): 228 s on 16 vCPUs (Intel Xeon).", "ωB97M-V single point of a molecule in our DFT code, with a search for lower electronic states (46 atoms): 664 s on 32 vCPUs (AMD EPYC 9755)."]}